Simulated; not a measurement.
{"formula": "BaTl2", "space_group": "P6_3/mmc", "property": "surface energy and work function", "of": {"face": "(1 0 -1 2)", "termination": "Tl, with Tl at 0.58 Å and 2 Ba at 0.81 Å beneath it as cut"}, "method": {"name": "r²SCAN on a slab", "program": "dft", "known_error": "In our r²SCAN tests, work functions were 0.2 eV too low on average and up to 0.7 (37 faces of 16 crystals), and five elements' mean surface energies within 21% of measurement; compounds' are untested."}, "notes": ["The surface stress is rough: in our test on one face of a metal, it went from 0.8 to 1.9 N/m with the mesh and the thickness.", "The cut breaks 18.1 Ba–Tl (3.52 to 3.97 Å), 6.0 Tl–Tl (3.15 to 3.50 Å) and 3.0 Ba–Ba (4.29 Å) bonds per nm², for the two new faces together.", "The slab is bare and stoichiometric. A learned potential (PET-OMat) chose its cut and starting positions, from which r²SCAN relaxed it. A reconstruction may have been missed, and no other thickness was tried.", "The values leave out spin–orbit coupling."], "caution": "Some of these results are doubtful; see the notes after them.", "structure": {"cell": {"a": 5.288, "c": 8.579}, "sites": [["Ba", "2b", 0, 0, 0.25], ["Tl", "4f", "1/3", "2/3", 0.0463]], "relaxed_in": "r²SCAN", "starting_structure": "a calculated one from the Materials Project", "slab": {"atoms": 30, "thickness_A": 15.7, "surface_cell": {"a": 5.29, "b": 12.55, "gamma": 90.0}}}, "values": {"surface_energy_J_per_m2": 0.48, "work_function_eV": 2.78, "tensile_surface_stress_averaged_over_directions_N_per_m": 0.4, "outer_atoms_move_out_from_slab_middle_A": {"Tl": -0.7}}, "ground_state": {"method": "r²SCAN", "program": "dft", "energy_above_hull_meV_per_atom": 0, "magnetic_order": "none"}, "notes_on_the_results": {"notes": ["Relaxing moves Tl atoms by up to 1.1 Å, so the values are of a face that has rearranged, and may no longer end as it was cut.", "The remaining notes are on the crystal's structure and ground state.", "Spin–orbit coupling takes the ground state's density of states at the Fermi level from 0.12 to 0.09 per eV per atom."]}, "run_times": {"this_property": ["The learned potential PET-OMat, first guess at the structure, which DFT may not use (6 atoms): 7 s on 4 vCPUs (Intel Xeon).", "The learned potential PET-OMat, screening and relaxations of candidate slabs, 3 runs (at most 112 atoms): from 17 s (1 face) to 4.2 min (12 faces) on 16 vCPUs (AMD EPYC), summing to 5.1 min.", "r²SCAN relaxation in a fixed cell, 5 runs (cell with vacuum): from 8 s (12 atoms, 49 k-points, 4 steps) to 78 s (30 atoms, 21 k-points, 7 steps) on 16 vCPUs, summing to 3.4 min.", "r²SCAN single point, 5 runs: from 15 s (18 atoms, 77 k-points, cell with vacuum) to 44 s (24 atoms, 66 k-points, cell with vacuum) on 16 vCPUs, summing to 2.5 min.", "r²SCAN single point, 4 runs: from 22 s (6 atoms, 968 k-points) to 2.0 min (6 atoms, 1,155 k-points) on 4 vCPUs (Intel Xeon), summing to 4.3 min.", "Together these used 3.2 vCPU-hours.", "These runs were for 5 cuts of its faces together."]}}